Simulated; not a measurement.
{"formula": "Ba4AgAu2", "space_group": "Pnma", "property": "electric field gradients and quadrupole couplings", "method": {"name": "r²SCAN", "program": "dft", "known_error": "These runs use's own PAW data, which differ from the ground state's."}, "notes": ["The gradients are for atoms at rest. Vzz is the tensor's principal value of largest size. A coupling is the size of eQVzz/h, for the isotope's tabulated quadrupole moment Q (Stone, IAEA, INDC(NDS)-0833, 2021). A site's number counts its element's sites in the structure's order.", "Spin–orbit coupling is left out, which can move the gradients at and beside Au. In our tests it moved some heavy elements' by next to nothing, and Bi's in Bi₂Se₃ by over half."], "caution": "Some of these results are doubtful; see the notes after them.", "structure": {"cell": {"a": 15.717, "b": 4.663, "c": 15.863}, "sites": [["Ba", "4c", 0.0303, 0.25, 0.1223], ["Ba", "4c", 0.2125, 0.25, 0.7441], ["Ba", "4c", 0.2551, 0.25, 0.4774], ["Ba", "4c", 0.4658, 0.25, 0.8845], ["Ag", "4c", 0.3693, 0.25, 0.0898], ["Au", "4c", 0.1076, 0.25, 0.925], ["Au", "4c", 0.1508, 0.25, 0.2981]], "relaxed_in": "r²SCAN", "starting_structure": "a calculated one from the Alexandria database"}, "values": {"sites": {"Ba1": {"Vzz_1e21_V_per_m2": -4.93, "asymmetry": 0.15, "isotope": "137Ba", "quadrupole_coupling_size_MHz": 28.1, "highest_NQR_line_MHz": 14.1}, "Ba2": {"Vzz_1e21_V_per_m2": -1.53, "asymmetry": 0.77, "isotope": "137Ba", "quadrupole_coupling_size_MHz": 8.73, "highest_NQR_line_MHz": 4.78}, "Ba3": {"Vzz_1e21_V_per_m2": 3.85, "asymmetry": 0.26, "isotope": "137Ba", "quadrupole_coupling_size_MHz": 22.0, "highest_NQR_line_MHz": 11.1}, "Ba4": {"Vzz_1e21_V_per_m2": 4.49, "asymmetry": 0.23, "isotope": "137Ba", "quadrupole_coupling_size_MHz": 25.6, "highest_NQR_line_MHz": 12.9}, "Ag": {"Vzz_1e21_V_per_m2": -2.55, "asymmetry": 0.73}, "Au1": {"Vzz_1e21_V_per_m2": -4.39, "asymmetry": 0.6, "Vzz_axis": "towards a neighbouring Ba", "isotope": "197Au", "quadrupole_coupling_size_MHz": 58.0, "highest_NQR_line_MHz": 30.7}, "Au2": {"Vzz_1e21_V_per_m2": -5.48, "asymmetry": 0.99, "isotope": "197Au", "quadrupole_coupling_size_MHz": 72.5, "highest_NQR_line_MHz": 41.8}}}, "ground_state": {"method": "r²SCAN", "program": "dft", "energy_above_hull_meV_per_atom": 26, "magnetic_order": "none"}, "notes_on_the_results": {"notes": ["At Au1, a coarser mesh of k-points changes the gradient by 8%.", "By Löwdin's projections in the DFT code, Au1's d orbitals hold 9.71 electrons, and dxy + dx²−y² − (dxz + dyz)/2 − dz² is 0.00, with z along the axis of Vzz; Au2's d orbitals hold 9.70 electrons, and dxy + dx²−y² − (dxz + dyz)/2 − dz² is 0.00, with z along the axis of Vzz. These counts move charge from anions to cations, so they compare only between sites with like neighbours, and to about 0.03 electron. A positive imbalance makes Vzz more positive, but uneven p orbitals, which aren't counted, often outweigh it.", "The gradient at Au1 and Au2 is less sure than the known error says. Those of linear gold(I) were 11 to 38% too small, and those of square-planar gold(III) up to 1.9 mm/s off, most of all where the measured one is near zero.", "At Ba1, Ba2, Ba3, Ba4 and Ag, a coarser mesh of k-points may change the gradient by up to a quarter, or by 0.04 × 10²¹ V/m² where it is small.", "Where the asymmetry is near 1, Vzz's sign and axis say little."]}, "run_times": {"this_property": ["r²SCAN single point with electric field gradients (28 atoms, 108 k-points): 30 s on 16 vCPUs (Intel Xeon).", "r²SCAN single point with electric field gradients on a coarser k-mesh as a check (28 atoms, 48 k-points): 2.7 min on 4 vCPUs (Intel Xeon).", "r²SCAN single point (28 atoms, 96 k-points): 2.1 min on 16 vCPUs (Intel Xeon).", "Together these used 52 vCPU-minutes."]}}